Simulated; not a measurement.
{"formula": "YTi2In4", "space_group": "I4/mmm", "property": "magnetic ordering temperature, exchange couplings and magnons", "method": {"name": "r²SCAN linear response, with a classical Monte Carlo", "program": "The DFT code and UppASD 6.0.2"}, "notes": ["The spins are turned slightly, with all the electrons free to relax, and the energy is mapped on E = −Σ J e·e over pairs of unit vectors, so a positive J favours parallel spins.", "The Curie–Weiss temperature is much rougher than an ordering temperature, and can have the wrong sign where couplings compete.", "A coupling's neighbours are the number of such pairs that an atom of its first site has, on average.", "The remaining notes are on the crystal's structure and ground state.", "r²SCAN can give a metal moments that are too large, or that the real one lacks, and can choose the wrong order."], "caution": "Some of these results are doubtful; see the notes after them.", "values": {"neel_temperature_K": 150, "mean_field_temperature_K": 329, "curie_weiss_temperature_K": 305, "model_keeps_the_order": true, "magnon_bandwidth_meV": 264, "fastest_magnon_speed_km_per_s": 17, "mean_spins_with_what_they_induce_μB": {"Ti": 1.06}, "chief_couplings": [{"pair": "Ti–Ti", "distance_Å": 2.91, "neighbours": 2, "spins": "parallel", "J_meV": 33.5}, {"pair": "Ti–Ti", "distance_Å": 5.14, "neighbours": 4, "spins": "opposed", "J_meV": 5.7}, {"pair": "Ti–Ti", "distance_Å": 5.83, "neighbours": 2, "spins": "parallel", "J_meV": 5.7}, {"pair": "Ti–Ti", "distance_Å": 5.9, "neighbours": 8, "spins": "opposed", "J_meV": -2.8}, {"pair": "Ti–Ti", "distance_Å": 7.77, "neighbours": 8, "spins": "opposed", "J_meV": -1.0}, {"pair": "Ti–Ti", "distance_Å": 7.83, "neighbours": 4, "spins": "parallel", "J_meV": 2.3}, {"pair": "Ti–Ti", "distance_Å": 7.83, "neighbours": 4, "spins": "parallel", "J_meV": -1.0}]}, "structure": {"cell": {"a": 7.263, "c": 5.829}, "sites": [["Y", "2a", 0, 0, 0], ["Ti", "4d", 0, 0.5, 0.25], ["In", "8h", 0.2991, 0.2991, 0]], "relaxed_in": "r²SCAN", "starting_structure": "a calculated one from the Alexandria database"}, "ground_state": {"method": "r²SCAN", "program": "dft", "energy_above_hull_meV_per_atom": 11, "magnetic_order": "antiferromagnetic"}, "notes_on_the_results": {"notes": ["With all its spins parallel, the crystal lies 16 meV per spin above this order in r²SCAN, which is far more than in the model. So its spins don't follow the model, and none of these values can be relied on.", "In this calculation it is a metal.", "All of one atom's couplings add up to: Ti +85.2 meV. In such a sum each counts as positive where it favours this order. The model fades them out between 12 and 24 Å, and each sum is of the faded ones, though the chief couplings are given whole. In the model, parallel spins lie 3.2 meV per spin above this order, with the structure held.", "In the model this order is stable against every small turn, so no spiral, canting or other order lies lower.", "Moments this small change their size as they turn, which the model leaves out, so the temperatures may be wrong by a factor of two or more. Couplings that oppose this order cancel 36% of those that favour it. The Monte Carlo's figure is sensitive to errors in that share.", "The magnons are from linear spin-wave theory without anisotropy. The long waves' speed in the slowest direction couldn't be settled. The higher magnons would be broadened by the electrons' spin flips. The model holds these small moments at a fixed size, so its magnons may be far off.", "The response is on a k-mesh of 441 points, with a smearing of 0.1 eV.", "A metal's distant couplings converge slowly. In our test on 142 metals of up to 16 atoms, by the force theorem, a k-mesh 1.5 times as fine, with the couplings faded out by 36 Å, changed the mean-field temperature by a median 1%. It changed those stiffnesses and magnon speeds that we would give as values by a median 3%, and one in ten by over 14%, and it reversed the order's stability against small turns in 9 of the metals."]}, "run_times": {"this_property": ["r²SCAN single point (14 atoms, 48 k-points, spin-polarised, light settings): 16 s on 4 vCPUs (AMD EPYC).", "r²SCAN single point with exchange couplings (14 atoms, 441 k-points, spin-polarised): 4.3 min on 16 vCPUs (Intel Xeon).", "UppASD, classical Heisenberg Monte Carlo temperature scan with the model's ground state and spin waves (4 spins and 1,560 couplings per cell, supercells of some thousands of spins): 8.5 min on 2 vCPUs (AMD EPYC).", "Together these used 87 vCPU-minutes."]}}